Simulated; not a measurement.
{"material": "amorphous SiO₂/largely crystalline HfO₂ with an oxide layer of 50% Ag and 50% Ge", "family": "dipole layers between amorphous silica and largely crystalline hafnia", "design": {"dopant": "Ag", "codopant": "Ge", "share": 50}, "added_cations_1e14_per_cm2": {"Ag": 3.63, "Ge": 3.63}, "method": "Learned potentials made this structure. NEP89 quenched the two films, and PET-MAD relaxed them, and then, with every mass set to 25 u, melted the middle of the stack at 5000 K, held it at 3200 K for 4.5 ps, cooled it to 1400 K in 9 ps and then to 100 K, and relaxed it. r²SCAN at 500 eV (PAW, Γ point, dipole correction) then relaxed it for up to 12 steps, towards 0.12 eV/Å. Atoms tagged 0 stayed where the potentials put them, and those tagged 2 moved as one body. The undoped stacks' and crystalline oxides' values were calculated beforehand in the DFT code, with the same PAW files. A threshold shift is the vacuum step of a blank, which is the same stack with a layer of HfO₂, less this stack's.", "check_against_measurements": "This method missed its check: for six elements, differences between mean shifts were 0.32 V off, where 0.25 was allowed and predicting no change gives 0.44. That supports a large change's direction, and not its size. The other quantities are unchecked. No measured shift was compared for Ag. No measured shift was compared for Ge.", "limits": "There is no silicon channel, gate metal or fixed charge, and the layer was put at the interface by hand. The potentials have no explicit long-range electrostatics. PET-MAD's energies favour large dipoles more than r²SCAN's do, so it probably exaggerates differences between layers. The slab's free faces can set its gap. The melt's height is fixed by an assumed volume for each oxide, which the added thickness mostly repeats.", "note": "This is one small glass. Its step scatters from glass to glass by 0.6 to 1.2 V, depending on the layer, so only the mean of many is a prediction. A state's shares are as the DFT code divides it among the atoms, and another division would give other shares.", "zero_of_the_shifts": "The blank only adds HfO₂ to HfO₂, which should shift nothing, yet its vacuum step lies 0.26 ± 0.05 V from that of the stack with no layer, for an unknown cause. So the zero of these shifts is unsure by about that much, and those from the blank were mostly more negative than the measured ones.", "threshold_shift_of_all_cells_V": {"mean": -0.768, "standard_error": 0.079, "cells": 123, "mean_from_the_stack_with_no_layer": -0.512}, "r2SCAN": {"vacuum_step_hafnia_less_silica_eV": -1.003, "slab_gap_eV": 2.948, "highest_filled_state_shares": {"Si": 0.02, "O": 0.37, "Hf": 0.01, "Ge": 0.0, "Ag": 0.6}, "lowest_empty_state_shares": {"Si": 0.05, "O": 0.49, "Hf": 0.05, "Ge": 0.05, "Ag": 0.36}, "threshold_shift_V": -0.477, "largest_force_left_eV_per_angstrom": 0.081, "dopants": {"Ag": {"effective_coordination_number": 2.64, "oxygen_bond_angstrom": 2.28, "share_of_its_oxygens_on_Si": 0.6, "share_of_its_oxygens_on_Hf": 0.4}, "Ge": {"effective_coordination_number": 4.18, "oxygen_bond_angstrom": 1.768, "share_of_its_oxygens_on_Si": 0.33, "share_of_its_oxygens_on_Hf": 0.6}}, "Si_O_Si_bridges": 44, "oxygens_on_one_Si": 8, "O_O_bonds": 0}, "structure_from_the_learned_potentials": {"cell_angstrom": [10.5, 10.5, 29.0], "elements": "Si O Si O O O O O O Si O O Si O O O Si O O O Si O O O Si O O O O O Si O Si Si Si Si Si Si O O O O O Si Si O O O Si O O Si O Si Si O O Si O Si O O O O Si O O O O O Si O O Hf O O O O O O O O Hf Hf O Hf O O Hf O O O O O O O O O Hf Hf Hf Hf Hf Hf Hf O Hf O O O O O Hf Hf Hf Hf O O O Hf O O O Hf O O O Hf O O O O O Hf Hf O O O O Hf O Hf O O O O O Ge O Ge O Ge Ag Ag Ag O O O O Ag O Ge", "tags": "001010011000010001111111000001010000111000110110110101100110010001101110211221221112112121212112221212111221111211212211222211222212122112121221111111111111111111", "positions_angstrom": [[4.132, 8.754, 6.032], [2.688, 8.373, 5.331], [9.144, 0.416, 12.783], [7.721, 10.191, 6.394], [8.834, 9.667, 11.754], [3.812, 10.216, 6.64], [1.936, 1.716, 6.151], [4.588, 1.94, 10.346], [4.254, 9.076, 12.48], [5.612, 3.394, 6.744], [0.353, 2.418, 8.241], [10.269, 0.332, 6.747], [8.254, 7.881, 8.568], [9.43, 2.954, 10.419], [8.756, 3.938, 8.003], [3.432, 5.638, 8.451], [9.342, 2.672, 8.834], [1.945, 1.724, 10.79], [1.81, 8.266, 11.821], [6.916, 3.004, 10.545], [3.245, 8.793, 11.232], [4.812, 4.546, 10.703], [2.62, 0.48, 13.064], [1.242, 6.498, 9.957], [0.407, 1.832, 6.702], [3.043, 1.366, 8.42], [9.001, 9.326, 8.551], [4.945, 4.82, 6.321], [0.233, 7.231, 5.652], [9.899, 7.228, 11.786], [9.237, 6.753, 6.091], [3.605, 7.624, 10.108], [8.638, 3.799, 6.376], [2.546, 6.866, 9.076], [3.883, 5.871, 6.896], [1.753, 7.31, 6.178], [0.954, 6.912, 11.498], [1.383, 4.457, 13.45], [3.257, 10.094, 10.298], [9.83, 2.774, 5.875], [2.514, 5.866, 6.0], [5.71, 3.415, 8.349], [8.211, 4.342, 12.414], [8.815, 4.526, 13.913], [7.04, 8.724, 6.174], [1.908, 3.012, 12.96], [8.845, 10.43, 14.274], [8.46, 1.379, 8.356], [5.441, 3.273, 9.963], [8.205, 1.679, 12.408], [4.424, 7.41, 6.92], [8.535, 8.083, 11.679], [5.634, 8.903, 5.37], [1.628, 1.534, 12.366], [8.186, 2.99, 11.481], [9.16, 6.843, 7.714], [8.917, 5.226, 5.663], [3.222, 1.171, 9.983], [7.899, 7.612, 10.171], [3.354, 1.25, 6.852], [6.888, 8.104, 7.696], [1.38, 5.616, 12.329], [7.098, 3.296, 6.079], [4.581, 2.198, 6.34], [8.854, 0.055, 7.506], [7.99, 3.505, 14.867], [7.479, 7.653, 12.849], [1.863, 7.658, 7.798], [2.462, 4.967, 14.515], [0.149, 0.956, 12.573], [4.087, 10.4, 13.502], [8.114, 7.74, 5.428], [9.21, 1.51, 23.615], [9.349, 10.288, 19.534], [1.904, 1.163, 16.196], [6.401, 1.508, 23.665], [9.211, 5.012, 23.613], [8.091, 8.671, 20.034], [1.471, 3.259, 21.854], [3.966, 8.508, 23.616], [5.582, 9.57, 18.772], [10.372, 1.628, 19.043], [2.727, 4.886, 16.492], [0.005, 10.257, 23.242], [9.904, 7.081, 18.453], [3.997, 3.12, 19.47], [3.961, 1.515, 23.611], [3.161, 5.012, 20.019], [7.839, 1.509, 22.142], [0.124, 4.365, 18.916], [4.002, 6.758, 21.656], [8.052, 4.932, 20.059], [9.217, 8.51, 23.616], [7.916, 5.905, 17.431], [0.082, 9.188, 16.295], [3.958, 5.012, 23.617], [6.4, 5.008, 23.666], [3.996, 3.266, 21.656], [6.439, 0.805, 18.371], [5.255, 6.759, 23.242], [5.851, 5.437, 17.167], [2.59, 5.01, 22.14], [9.135, 3.232, 19.573], [8.053, 6.794, 19.31], [4.094, 6.709, 19.551], [6.721, 3.259, 21.853], [0.008, 6.759, 23.238], [8.77, 6.004, 14.605], [5.228, 1.473, 19.809], [8.702, 3.477, 17.55], [2.681, 3.335, 17.867], [9.247, 3.258, 21.659], [9.994, 5.352, 17.324], [0.94, 2.336, 17.442], [7.838, 5.009, 22.142], [3.797, 10.323, 19.457], [9.25, 10.258, 21.658], [1.152, 5.01, 23.663], [1.31, 6.394, 16.931], [1.006, 8.291, 17.722], [1.151, 1.508, 23.669], [6.408, 8.51, 23.668], [6.725, 10.258, 21.85], [5.251, 3.259, 23.24], [5.512, 3.994, 18.535], [6.791, 1.646, 16.545], [6.726, 6.76, 21.855], [5.258, 10.257, 23.24], [1.474, 10.26, 21.854], [4.001, 10.256, 21.659], [7.924, 1.464, 19.861], [9.251, 6.76, 21.656], [10.363, 4.158, 13.872], [2.594, 8.51, 22.142], [2.587, 1.51, 22.143], [2.69, 1.467, 19.964], [3.08, 8.403, 19.962], [1.477, 6.761, 21.848], [0.699, 3.963, 16.344], [0.001, 3.258, 23.242], [6.01, 6.723, 18.993], [7.843, 8.509, 22.143], [1.158, 8.508, 23.665], [2.788, 9.416, 17.635], [4.357, 0.97, 17.552], [5.221, 0.99, 13.491], [7.944, 8.581, 15.737], [9.074, 10.021, 16.001], [3.888, 9.782, 15.049], [8.282, 2.433, 16.208], [0.512, 9.398, 19.258], [7.537, 7.296, 14.617], [5.057, 2.596, 14.823], [5.892, 6.409, 10.576], [4.299, 4.322, 12.833], [4.66, 4.342, 15.957], [3.92, 6.254, 17.546], [8.328, 10.246, 17.72], [9.689, 1.374, 16.199], [5.748, 8.578, 16.779], [6.097, 6.69, 15.37], [3.269, 0.145, 16.438]]}, "structure_after_r2SCAN": {"cell_angstrom": [10.5, 10.5, 29.0], "elements": "Si O Si O O O O O O Si O O Si O O O Si O O O Si O O O Si O O O O O Si O Si Si Si Si Si Si O O O O O Si Si O O O Si O O Si O Si Si O O Si O Si O O O O Si O O O O O Si O O Hf O O O O O O O O Hf Hf O Hf O O Hf O O O O O O O O O Hf Hf Hf Hf Hf Hf Hf O Hf O O O O O Hf Hf Hf Hf O O O Hf O O O Hf O O O Hf O O O O O Hf Hf O O O O Hf O Hf O O O O O Ge O Ge O Ge Ag Ag Ag O O O O Ag O Ge", "tags": "001010011000010001111111000001010000111000110110110101100110010001101110211221221112112121212112221212111221111211212211222211222212122112121221111111111111111111", "positions_angstrom": [[4.132, 8.754, 6.032], [2.688, 8.373, 5.331], [9.234, 0.261, 12.776], [7.721, 10.191, 6.394], [8.983, 9.552, 11.69], [3.812, 10.216, 6.64], [1.936, 1.716, 6.151], [4.495, 1.984, 10.375], [4.364, 8.885, 12.391], [5.612, 3.394, 6.744], [0.353, 2.418, 8.241], [10.269, 0.332, 6.747], [8.254, 7.881, 8.568], [9.431, 2.918, 10.415], [8.756, 3.938, 8.003], [3.432, 5.638, 8.451], [9.342, 2.672, 8.834], [1.868, 1.504, 10.778], [1.867, 8.184, 11.795], [6.899, 2.791, 10.532], [3.298, 8.718, 11.186], [4.939, 4.54, 10.751], [2.802, 0.348, 12.993], [1.234, 6.474, 9.912], [0.407, 1.832, 6.702], [3.043, 1.366, 8.42], [9.001, 9.326, 8.551], [4.945, 4.82, 6.321], [0.233, 7.231, 5.652], [9.965, 7.094, 11.801], [9.237, 6.753, 6.091], [3.64, 7.572, 10.065], [8.638, 3.799, 6.376], [2.546, 6.866, 9.076], [3.883, 5.871, 6.896], [1.753, 7.31, 6.178], [1.016, 6.822, 11.474], [1.488, 4.309, 13.307], [3.368, 10.032, 10.263], [9.83, 2.774, 5.875], [2.514, 5.866, 6.0], [5.71, 3.415, 8.349], [8.157, 4.187, 12.386], [8.913, 4.33, 13.814], [7.04, 8.724, 6.174], [2.076, 2.863, 12.895], [8.806, 10.174, 14.201], [8.46, 1.379, 8.356], [5.453, 3.233, 9.969], [8.313, 1.528, 12.372], [4.424, 7.41, 6.92], [8.627, 7.981, 11.662], [5.634, 8.903, 5.37], [1.717, 1.369, 12.387], [8.179, 2.838, 11.457], [9.16, 6.843, 7.714], [8.917, 5.226, 5.663], [3.206, 1.11, 9.976], [7.96, 7.564, 10.161], [3.354, 1.25, 6.852], [6.888, 8.104, 7.696], [1.498, 5.484, 12.201], [7.098, 3.296, 6.079], [4.581, 2.198, 6.34], [8.854, 0.055, 7.506], [8.156, 3.305, 14.813], [7.566, 7.533, 12.81], [1.863, 7.658, 7.798], [2.51, 4.875, 14.398], [0.258, 0.798, 12.746], [4.241, 10.185, 13.422], [8.114, 7.74, 5.428], [9.374, 1.152, 23.462], [9.476, 9.947, 19.397], [2.009, 0.876, 16.07], [6.565, 1.15, 23.512], [9.375, 4.654, 23.459], [8.223, 8.32, 19.882], [1.635, 2.901, 21.7], [4.13, 8.15, 23.463], [5.71, 9.235, 18.587], [10.497, 1.269, 18.895], [2.825, 4.592, 16.341], [0.169, 9.899, 23.088], [10.007, 6.729, 18.299], [4.126, 2.773, 19.294], [4.125, 1.157, 23.458], [3.31, 4.656, 19.864], [8.002, 1.151, 21.989], [0.277, 3.963, 18.719], [4.166, 6.4, 21.503], [8.218, 4.589, 19.902], [9.381, 8.152, 23.462], [8.02, 5.565, 17.27], [0.18, 8.891, 16.168], [4.122, 4.654, 23.463], [6.564, 4.65, 23.513], [4.16, 2.908, 21.503], [6.557, 0.488, 18.208], [5.419, 6.401, 23.089], [5.968, 5.104, 17.008], [2.754, 4.652, 21.987], [9.269, 2.873, 19.432], [8.16, 6.451, 19.152], [4.212, 6.366, 19.396], [6.885, 2.901, 21.699], [0.172, 6.401, 23.084], [8.913, 5.804, 14.498], [5.362, 1.13, 19.669], [8.808, 3.136, 17.435], [2.806, 3.025, 17.7], [9.411, 2.9, 21.505], [10.103, 5.015, 17.174], [1.044, 2.059, 17.315], [8.002, 4.651, 21.988], [3.94, 9.984, 19.314], [9.414, 9.9, 21.505], [1.316, 4.652, 23.51], [1.415, 6.064, 16.819], [1.107, 7.959, 17.573], [1.315, 1.15, 23.516], [6.571, 8.152, 23.514], [6.888, 9.9, 21.697], [5.415, 2.901, 23.086], [5.634, 3.609, 18.31], [6.911, 1.341, 16.376], [6.89, 6.402, 21.702], [5.422, 9.899, 23.087], [1.638, 9.902, 21.7], [4.165, 9.898, 21.506], [8.049, 1.127, 19.732], [9.415, 6.402, 21.502], [10.45, 3.961, 13.631], [2.758, 8.152, 21.989], [2.751, 1.152, 21.989], [2.826, 1.126, 19.793], [3.212, 8.058, 19.811], [1.641, 6.403, 21.695], [0.802, 3.647, 16.148], [0.165, 2.9, 23.089], [6.119, 6.352, 18.848], [8.007, 8.151, 21.99], [1.322, 8.15, 23.512], [2.89, 9.104, 17.491], [4.478, 0.662, 17.414], [5.448, 0.689, 13.418], [8.047, 8.287, 15.702], [9.165, 9.737, 15.902], [3.998, 9.515, 14.929], [8.404, 2.127, 16.065], [0.613, 9.02, 19.123], [7.649, 7.058, 14.54], [5.195, 2.325, 14.665], [6.069, 6.314, 10.507], [4.537, 4.368, 12.946], [4.744, 4.07, 15.74], [4.037, 5.922, 17.394], [8.441, 9.965, 17.602], [9.813, 1.075, 16.058], [5.713, 8.228, 16.6], [6.199, 6.378, 15.206], [3.362, -0.142, 16.319]]}, "run_times": ["melt and quench of 2 cells with the learned potential PET-MAD, 64 runs (162 atoms): 2,078 to 6,622 s each on 4 vCPUs (AMD EPYC, Intel Xeon).", "r²SCAN relaxation, 127 runs (162 atoms): 109 to 910 s each on 16 vCPUs (AMD EPYC, Intel Xeon).", "HSE06 single point, 3 runs (162 atoms): 580 to 706 s each on 16 vCPUs (AMD EPYC)."]}